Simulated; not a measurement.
{"material": "P-3m1 La₂O₃(0001) on monolayer WSe₂", "what": "A dielectric film's permittivity, and the inverse capacitance of its ideal interface, calculated in r²SCAN+rVV10", "check_against_measurements": "The interface capacitance from this method failed its check against measurements, so it is only an ideal, abrupt interface's and shouldn't be taken for a real device's. On six measured capacitors it did worse than guessing, being about 60 m²/F too low for two of amorphous Al₂O₃, for which sapphire stood in, and from 7 too low to 9 too high for the others. The permittivities were far better than guessing, but also missed the bars that were set beforehand: the static one through a few crystals with soft modes, and the electronic one narrowly.", "cell": {"method": "Both lattices are from r²SCAN+rVV10 in VASP, and the channel is strained to fit the film. This is the pair's smallest fit, whose faces needn't be those that would grow. The learned potential PET-MAD, with D3's dispersion, relaxed 32 placings and chose the endings and how the two lie, on a thicker channel that was then cut to one layer. r²SCAN+rVV10 in our DFT code then relaxed the stack to 0.01 eV/Å, within any symmetry that it nearly had, and with the channel's furthest plane of atoms held where that potential left it. The DFT runs have no spin. It wasn't searched for unstable modes, and nothing tests whether the two would react.", "film": {"bulk_lattice_lengths_A": [3.924, 3.924, 6.077], "atoms": 180, "thickness_between_outer_atoms_A": 22.5, "plane_at_the_interface_before_relaxing": "9 O"}, "channel": {"bulk_lattice_lengths_A": [3.299, 3.299, 13.083], "atoms": 39, "thickness_between_outer_atoms_A": 3.4, "plane_at_the_interface_before_relaxing": "13 Se", "strain_in_the_plane": "−1.0% and −1.0%"}, "shortest_distance_across": "3.13 Å, from the channel's Se to the film's O"}, "warnings": ["The film meets the channel with a bare cut of its crystal, whose atoms lack neighbours. A real, passivated face may lie further off, and each Å of vacuum adds 11.3 m²/F."], "definitions": "The permittivity is along the film's normal. For a film of thickness t, 1/C per area is t/(ε ε₀) plus this one interface's inverse capacitance, and a capacitor's other interface adds its own. t counts from where the film would begin if all its atoms had the density of its middle, and each Å by which that plane is moved into the film adds 11.29/ε m²/F. A negative value only means that the film acts thinner than t. The added oxide thickness is the same quantity in Å of SiO₂. The channel's quantum capacitance is left out, and is a further term in series, which can be far larger. Here t counts from 2.02 Å above the channel's highest atom. Our DFT code's own output counts t from the input's dielectric_boundary, midway between the two sides, so it prints another value.", "with_relaxed_ions": {"method": "r²SCAN+rVV10, on 3×3 k-points with 0.026 eV of Fermi–Dirac smearing. A charged sheet over the film draws in 3×10¹² electrons per cm², and the values come from a straight line through the potential's change in the film. The ions relax in its field, at 0 K, with the film free along its normal and in shear but clamped in its plane. Constant forces cancel those that the first relaxation left.", "program": "Our DFT code (PAW, 500 eV)", "known_error": "The permittivity was a median of 4% from measurements at room temperature, on 39 crystals, but four of the five measured above 30 came out 18 to 110% too high. The inverse capacitance failed its check, and in trials on about 40 stacks a thicker film, a tighter relaxation or an electrode's finer k-mesh moved it by up to 0.8 m²/F, but for one that then fell into another structure.", "warnings": ["Some of these results are doubtful; see the notes after them."], "errors_from_the_lines_bend_and_any_leak_alone": {"permittivity": 0.3, "inverse_capacitance_m2_per_F": 0.06}, "static_permittivity": 25.1, "inverse_interface_capacitance_m2_per_F": 5.0, "added_oxide_thickness_A": 1.7, "notes_on_the_results": {"warnings": ["The gate stack's results may be inaccurate because the permittivity varies by 1.1% near the middle of the film. Use a thicker film of one material."]}}, "with_frozen_ions": {"method": "r²SCAN+rVV10, on 3×3 k-points with 0.026 eV of Fermi–Dirac smearing. A charged sheet over the film draws in 3×10¹² electrons per cm², and the values come from a straight line through the potential's change in the film. The ions are frozen.", "program": "Our DFT code (PAW, 500 eV)", "known_error": "The permittivity was 5% too high on average, against 36 measured crystals. This inverse capacitance wasn't compared with measurements. A k-mesh twice as fine moved it by up to 0.3 m²/F on ten electrodes. VASP repeated it within 0.5 on five of the six stacks that had a value in both codes.", "errors_from_the_lines_bend_and_any_leak_alone": {"permittivity": 0.02, "inverse_capacitance_m2_per_F": 0.1}, "electronic_permittivity": 4.42, "inverse_interface_capacitance_m2_per_F": 7.6, "added_oxide_thickness_A": 2.6}, "bulk_crystal": {"method": "The dielectric response of the film's bulk crystal in r²SCAN+rVV10, along the film's normal, at 0 K and in a fixed cell", "program": "our DFT code", "known_error": "Against measurements, the electronic value was 5% too high on average (41 crystals). The static one was a median of 5% off (43), but up to 60% too high where a mode is soft, and over three times too high in rutile.", "pressure_at_this_lattice_GPa": 0.3, "static_permittivity": 24.9, "electronic_permittivity": 4.42}, "structure": {"about": "As relaxed above. The first 180 atoms are the film's.", "cell_in_the_plane_A": [[11.772, 0.0], [-5.886, 10.195]], "symbols": "O La O La O O La O La O O La O La O O La O La O O La O La O O La O La O O La O La O O La O La O O La O La O O La O La O O La O La O O La O La O O La O La O O La O La O O La O La O O La O La O O La O La O O La O La O O La O La O O La O La O O La O La O O La O La O O La O La O O La O La O O La O La O O La O La O O La O La O O La O La O O La O La O O La O La O O La O La O O La O La O O La O La O O La O La O O La O La O O La O La O Se W Se Se W Se Se W Se Se W Se Se W Se Se W Se Se W Se Se W Se Se W Se Se W Se Se W Se Se W Se Se W Se", "positions_A": "0.03 2.27 34.83; 1.99 1.13 34.22; 0.03 0.00 32.71; 0.03 2.27 31.23; 1.99 1.13 30.57; 0.03 2.27 28.78; 1.99 1.13 28.13; 0.03 0.00 26.63; 0.03 2.27 25.15; 1.99 1.13 24.49; 0.03 2.27 22.71; 1.99 1.13 22.04; 0.03 0.01 20.55; 0.03 2.27 19.05; 1.99 1.13 18.39; 0.03 2.27 16.60; 2.00 1.13 15.96; 5.92 10.18 14.46; 0.03 2.26 12.97; 1.99 1.15 12.37; -1.93 5.66 34.83; 0.03 4.53 34.22; -1.93 3.40 32.71; -1.93 5.67 31.23; 0.03 4.53 30.57; -1.93 5.67 28.79; 0.03 4.53 28.13; -1.93 3.40 26.63; -1.93 5.66 25.14; 0.03 4.53 24.49; -1.93 5.66 22.70; 0.03 4.53 22.04; -1.92 3.39 20.55; -1.93 5.67 19.06; 0.03 4.53 18.39; -1.93 5.66 16.62; 0.03 4.54 15.95; 9.81 3.41 14.47; -1.95 5.66 12.98; 0.01 4.52 12.40; -3.89 9.06 34.83; -1.93 7.93 34.22; -3.89 6.80 32.71; -3.89 9.06 31.23; -1.93 7.93 30.57; -3.89 9.06 28.79; -1.93 7.93 28.13; -3.89 6.80 26.63; -3.89 9.06 25.14; -1.93 7.93 24.48; -3.89 9.06 22.70; -1.93 7.93 22.04; -3.89 6.81 20.55; -3.89 9.06 19.06; -1.93 7.93 18.39; -3.89 9.06 16.61; -1.93 7.92 15.95; 7.86 6.77 14.48; -3.90 9.08 12.97; -1.94 7.95 12.42; 3.96 2.27 34.83; 5.92 1.13 34.22; 3.96 0.00 32.71; 3.96 2.27 31.23; 5.92 1.13 30.57; 3.96 2.27 28.79; 5.92 1.13 28.13; -1.93 10.20 26.64; 3.96 2.27 25.14; 5.92 1.13 24.48; 3.95 2.27 22.70; 5.92 1.13 22.04; -1.93 10.19 20.55; 3.96 2.27 19.06; 5.92 1.13 18.40; 3.96 2.27 16.62; 5.92 1.14 15.96; -1.93 10.22 14.48; 3.95 2.28 12.97; 5.93 1.14 12.40; 1.99 5.66 34.83; 3.96 4.53 34.22; 1.99 3.40 32.71; 1.99 5.67 31.23; 3.96 4.53 30.57; 1.99 5.67 28.79; 3.96 4.53 28.13; 2.00 3.40 26.63; 1.99 5.66 25.14; 3.96 4.53 24.48; 1.99 5.66 22.70; 3.95 4.53 22.04; 1.99 3.40 20.55; 1.99 5.67 19.06; 3.95 4.53 18.41; 1.99 5.67 16.61; 3.96 4.54 15.96; 2.01 3.41 14.46; 1.99 5.64 12.99; 3.95 4.53 12.36; 0.03 9.06 34.82; 1.99 7.93 34.22; 0.03 6.80 32.71; 0.03 9.06 31.23; 1.99 7.93 30.57; 0.03 9.06 28.79; 1.99 7.93 28.13; 0.03 6.80 26.64; 0.03 9.06 25.14; 1.99 7.93 24.49; 0.03 9.06 22.70; 1.99 7.93 22.04; 0.03 6.80 20.54; 0.03 9.06 19.05; 1.99 7.93 18.39; 0.03 9.06 16.60; 1.99 7.93 15.95; 0.02 6.78 14.50; 0.03 9.08 13.01; 2.00 7.92 12.46; 7.88 2.27 34.83; 9.84 1.13 34.22; 7.88 0.00 32.71; 7.88 2.27 31.23; 9.84 1.13 30.57; 7.88 2.27 28.79; 9.84 1.13 28.13; 1.99 10.20 26.64; 7.88 2.27 25.14; 9.84 1.13 24.49; 7.88 2.27 22.70; 9.84 1.13 22.04; 1.99 10.19 20.55; 7.88 2.26 19.06; 9.84 1.13 18.39; 7.88 2.27 16.63; 9.83 1.13 15.96; 7.88 0.02 14.49; 7.89 2.27 12.97; 9.86 1.12 12.38; 5.92 5.66 34.82; 7.88 4.53 34.22; 5.92 3.40 32.71; 5.92 5.67 31.23; 7.88 4.53 30.57; 5.92 5.67 28.79; 7.88 4.53 28.13; 5.92 3.40 26.63; 5.92 5.67 25.14; 7.88 4.53 24.48; 5.92 5.67 22.69; 7.88 4.53 22.04; 5.91 3.39 20.55; 5.92 5.67 19.07; 7.88 4.53 18.42; 5.92 5.66 16.65; 7.87 4.53 15.96; 5.92 3.43 14.48; 5.92 5.66 12.95; 7.88 4.53 12.34; 3.96 9.06 34.83; 5.92 7.93 34.22; 3.96 6.80 32.71; 3.96 9.06 31.23; 5.92 7.93 30.57; 3.96 9.06 28.79; 5.92 7.93 28.13; 3.96 6.80 26.63; 3.96 9.06 25.14; 5.92 7.93 24.48; 3.96 9.06 22.70; 5.92 7.93 22.04; 3.95 6.80 20.55; 3.95 9.06 19.05; 5.92 7.93 18.41; 3.96 9.06 16.61; 5.92 7.92 15.96; 3.99 6.77 14.48; 3.98 9.06 12.98; 5.93 7.93 12.36; 8.59 1.22 6.03; 8.13 3.04 7.72; 8.56 1.20 9.39; 6.32 3.56 6.04; 5.87 5.39 7.73; 6.31 3.55 9.40; 5.40 0.43 6.02; 4.96 2.24 7.72; 5.41 0.40 9.37; 4.07 5.91 6.03; 3.60 7.75 7.69; 4.05 5.93 9.39; 3.15 2.77 6.05; 2.71 4.61 7.71; 3.16 2.77 9.40; -3.65 9.83 6.04; 1.79 1.46 7.73; -3.63 9.81 9.40; 1.80 8.27 6.00; 1.33 10.10 7.68; 1.78 8.27 9.35; 0.90 5.11 6.03; 0.44 6.96 7.67; 0.90 5.15 9.38; -0.01 1.99 6.05; -0.46 3.82 7.72; -0.02 1.99 9.41; 4.97 9.06 6.04; 10.39 0.69 7.72; 4.95 9.05 9.39; -1.38 7.46 6.01; -1.83 9.30 7.69; -1.35 7.47 9.36; -2.28 4.33 6.04; -2.73 6.16 7.71; -2.27 4.34 9.40; 7.22 6.69 6.04; 6.77 8.52 7.73; 7.24 6.69 9.40"}, "run_times": ["structure search with the learned potential PET-MAD and D3 (258 atoms): 299 s on 16 vCPUs (AMD EPYC).", "r²SCAN+rVV10 relaxation of the stack in our DFT code (219 atoms): 921 s on 32 vCPUs (AMD EPYC).", "r²SCAN+rVV10 gating of the stack with frozen ions in our DFT code (219 atoms): 1,142 s on 60 vCPUs (Intel Xeon).", "r²SCAN+rVV10 gating of the stack with relaxed ions in our DFT code (219 atoms): 7,332 s on 60 vCPUs (Intel Xeon).", "r²SCAN+rVV10 dielectric response of the bulk crystal in our DFT code (5 atoms): 27 s on 16 vCPUs (AMD EPYC)."]}